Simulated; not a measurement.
{"material": "Pm-3m FeNi₃(110) on Ia-3 AgSbF₆(110)", "family": "metals on semiconductors and insulators", "design": {"substrate": "AgSbF6", "film": "FeNi3", "fit": 1}, "method": "One abrupt interface between two stoichiometric slabs in vacuum, at 0 K, with the film strained to the substrate. Indices are on the axes of each space group's standard setting. Each crystal was relaxed beforehand in r²SCAN+rVV10 in VASP. The learned potential PET-MAD ranked its faces and endings, and with D3 chose the arrangement, and but for magnetic metals and some other magnets set the film's thinning and inner displacements and each slab's far face, which DFT holds as they are. r²SCAN+rVV10 in our DFT code (PAW, 480 eV, dipole correction) relaxed up to 6 Å on each side of the interface, and the same atoms of each slab alone, for up to three pairs of endings. The values are those of the pair with the highest work of separation less the cost of its two cuts, which is the potential's less what the bare slabs gain in DFT. Band edges are those of the unstrained bulk crystals in HSE06, plus any spin–orbit shift from r²SCAN in VASP, lined up by the atoms' potentials in each slab's middle, and followed to the interface along any field there.", "check_against_measurements": {"summary": "The barriers were compared with published measurements on 249 pairs, whatever face was measured and with a pair's two barriers related by its measured gap, and were 0.45 eV off for electrons and 0.53 for holes (root mean square), with the largest misses on wide gaps. Their differences between two substrates under one metal beat predicting none, though for electrons only narrowly without the gaps of over 5 eV, but those between two metals on one substrate didn't: they were 0.44 eV off against 0.38, though 70% of those measured at 0.2 eV or more had the right sign. The works were compared with those of 62 pairs, mostly from liquid drops on ceramics or glass and then raised by 28% (the median by which the solid metals' calculated surface energies exceed their liquids' measured surface tensions), and were 0.76 J/m² too high on average, most of all on nitrides, SiC and diamond, and their differences were worse than predicting none (1.04 against 0.54 J/m²). The dipole is unchecked. Where two metals' barriers were calculated to differ by 0.65 eV or more, the measured difference was typically a third of that, so a ranking of metals is the calculation's, and may not hold in real contacts. The 25 electron barriers that were calculated at 0.6 eV or less, with 1.5 eV or more for holes, were 0.5 eV too low on average. About a fifth of the library was added after this comparison: most of its magnets, ordered alloys and semimetals, every crystal of over 24 atoms, and those with Pr, Nd or a noble gas. Eleven electron barriers with those metals, seven of them Cr's, were then 0.77 eV off, or 0.43 without Cr on BN, which was 2.2 eV too low. Three more were stopped unfinished.", "properties": {"electron barrier": {"bar": "missed, with an error in a change of substrate of 0.63 eV, against a bar of 0.40 and 1.31 for predicting no change", "least_change_taken_as_resolved": "0.65 eV"}, "hole barrier": {"bar": "missed, with an error in a change of substrate of 0.80 eV, against a bar of 0.40 and 1.71 for predicting no change", "least_change_taken_as_resolved": "0.8 eV"}}, "failed": {"a barrier's change between two metals on one substrate": "an error of 0.44 eV, against a bar of 0.40 and 0.38 for predicting no change", "work of separation": "an error in a change of 1.04 J/m², against a bar of 0.45 and 0.54 for predicting no change"}}, "known_limit": "Against measurements of liquid metals on crystals with a gap, this method's works of separation did worse than predicting no change. They are those of ideal, clean faces, and can be many times the measured ones, above all on diamond, SiC and nitrides.", "warnings": ["Only those faces of AgSbF₆ that have small cells were tried, so it may have one of lower energy.", "Nothing tests how far the two crystals would react in time, or whether this interface could be grown. Other faces, endings or oxygen contents can give very different values."], "caution": "Some of these results are doubtful; see the notes after them.", "substrate": {"formula": "AgSbF6", "space_group": "Ia-3", "lattice_lengths_A": [9.587, 9.587, 9.587], "face": "(110)", "cells_in_the_ending": 1, "outer_planes_before_relaxing": "F, F₂ at 0.5 Å, F₂ at 1.3 Å, Ag₂Sb₂F at 1.7 Å (the cut goes through a plane of F₃, and leaves it partly filled, with F)", "on_the_relaxed_bare_face": "each element's outermost atom lies at a depth of 0.0 Å for F, 1.8 Å for Sb and 2.0 Å for Ag", "hse06_gap_eV": 3.34, "r2scan_rvv10_gap_without_spin_orbit_coupling_eV": 2.0, "spin_orbit_coupling_included": true, "bare_ionisation_energy_eV": 9.08, "bare_electron_affinity_eV": 5.74}, "film": {"formula": "FeNi3", "space_group": "Pm-3m", "lattice_lengths_A": [3.505, 3.505, 3.505], "face": "(110)", "cells_in_the_ending": 1, "outer_planes_before_relaxing": "FeNi, Ni₂ at 1.2 Å, FeNi at 2.5 Å", "on_the_relaxed_bare_face": "each element's outermost atom lies at a depth of 0.0 Å for Fe and 0.0 Å for Ni", "note": "The lattice lengths are the unstrained crystal's, and the bare levels the strained film's.", "bare_work_function_eV": 4.19}, "fit": "4 cells of FeNi₃(110) on 1 of AgSbF₆(110), with [1-1-2] along [1-1-1], in 65.0 Å² and 176 atoms; the film is strained by −3.3% and −3.3% in the plane and +3.6% along its normal", "values": {"electron_barrier_eV": 1.55, "hole_barrier_eV": 1.79, "work_of_separation_J_per_m2": 1.91, "shortest_distance_across_A": 1.84, "interface_dipole_eV": -3.1}, "standard_errors": {}, "definitions": {"electron_barrier_eV": "The substrate's conduction edge less the Fermi level.", "hole_barrier_eV": "The Fermi level less the substrate's valence edge.", "work_of_separation_J_per_m2": "The energy to part the interface into two relaxed slabs, with the film still strained.", "shortest_distance_across_A": "The shortest distance between an atom of the substrate and one of the film.", "interface_dipole_eV": "How far joining raises the film's levels against the substrate's, from where a common vacuum level puts them."}, "search": ["the learned potential PET-MAD, with D3's dispersion, relaxed 32 placings of 2 pairs of endings, and has a work of separation of 2.48 J/m² for this one", "AgSbF₆ ends, before relaxing and in one cell of its face, in F, F₂ at 0.5 Å, F₂ at 1.3 Å, Ag₂Sb₂F at 1.7 Å (the cut goes through a plane of F₃, and leaves it partly filled, with F)", "FeNi₃ ends, before relaxing and in one cell of its face, in FeNi, Ni₂ at 1.2 Å, FeNi at 2.5 Å", "the potential has no spin, and was given Cr in place of Fe", "in the search, ferromagnetic FeNi₃ kept its bulk's structure throughout"], "other_endings": ["in the same DFT with FeNi₃ ending in Ni₂, FeNi at 1.2 Å, Ni₂ at 2.5 Å, which ranks 0.72 J/m² behind: electron barrier 0.83 eV, hole barrier 2.50 eV, dipole −1.93 eV and work of separation 1.20 J/m², with a bare work function of 4.64 eV for FeNi₃ and Ni–F nearest across (its joined cell's furthest atom, of Ag, moved 1.37 Å; less sure, for a rearranged joined cell)"], "bonding": "shortest distance across 1.84 Å (Fe–F, the film's atom first); contacts within 1.17 times their covalent radii and 0.7 Å of both atoms' shortest: Fe–F 10.8 per nm² at 1.84–2.09 Å, Ni–F 6.2 per nm² at 1.95–2.03 Å, Ni–Ag 7.7 per nm² at 2.55–2.82 Å", "structure": {"cell_A": [[8.303, 0.0, 0.0], [-2.768, 7.828, 0.0], [0.0, 0.0, 48.0]], "symbols": "F F F F F F Ag Ag Sb Sb F F F F F F F F F F F F Ag Ag Sb Sb F F F F F F F F F F F F Ag Ag Sb Sb F F F F F F F F F F F F Ag Ag Sb Sb F F F F F F F F F F F F Ag Ag Sb Sb F F F F F F F F F F F F Ag Ag Sb Sb F F F F F F Ni Ni Fe Ni Ni Ni Fe Ni Ni Ni Fe Ni Ni Ni Fe Ni Ni Ni Fe Ni Ni Ni Fe Ni Ni Ni Fe Ni Ni Ni Fe Ni Ni Ni Fe Ni Ni Ni Fe Ni Ni Ni Fe Ni Ni Ni Fe Ni Ni Ni Fe Ni Ni Ni Fe Ni Ni Ni Fe Ni Ni Ni Fe Ni Ni Ni Fe Ni Ni Ni Fe Ni Ni Ni Fe Ni Ni Ni Fe Ni", "substrate_atoms": 96, "positions_from_the_learned_potential_A": [[0.07, 5.85, 6.97], [5.53, 2.81, 7.34], [4.97, 0.15, 7.75], [6.12, 5.53, 8.45], [-0.12, 3.69, 8.58], [7.21, 1.08, 8.66], [1.14, 1.67, 9.33], [3.84, 6.22, 9.01], [5.38, 1.67, 8.82], [-0.3, 5.57, 8.78], [3.55, 2.15, 9.05], [-0.41, 7.45, 9.09], [1.57, 5.63, 9.23], [5.88, 3.04, 10.03], [5.26, 0.48, 10.33], [5.4, 7.19, 10.59], [-0.65, 5.33, 10.65], [1.64, 3.37, 10.94], [3.86, 4.9, 11.15], [-0.57, 1.71, 11.76], [1.79, 0.5, 11.99], [3.9, 2.43, 12.11], [6.61, 3.87, 12.24], [4.17, 0.06, 12.46], [2.75, 3.93, 12.37], [5.53, 7.83, 12.38], [1.64, 5.46, 12.61], [3.73, 7.33, 12.73], [6.08, 6.11, 12.98], [1.64, 2.94, 13.56], [3.89, 4.46, 13.81], [6.08, 2.29, 13.97], [0.14, 0.62, 14.17], [0.14, 7.11, 14.33], [-0.54, 4.49, 14.57], [3.73, 1.89, 15.16], [5.67, 0.09, 15.4], [1.8, 5.32, 15.52], [4.15, 5.87, 15.76], [1.38, 1.96, 15.76], [0.0, 5.87, 15.76], [5.54, 1.96, 15.76], [-1.8, 6.43, 16.01], [5.4, 3.82, 16.12], [7.34, 2.02, 16.37], [0.54, 7.25, 16.95], [-0.14, 4.63, 17.2], [2.63, 3.29, 17.36], [5.0, 1.62, 17.55], [4.41, 7.28, 17.72], [1.12, 0.97, 17.96], [2.23, 5.64, 18.55], [4.57, 4.41, 18.79], [-1.64, 6.31, 18.91], [4.15, -0.0, 19.15], [-1.38, 3.91, 19.15], [0.0, -0.0, 19.15], [2.77, 3.91, 19.15], [7.18, 1.51, 19.4], [0.96, 3.42, 19.51], [3.31, 2.19, 19.76], [4.41, 6.86, 20.34], [1.12, 0.54, 20.59], [0.54, 6.21, 20.75], [2.91, 4.54, 20.94], [5.67, 3.2, 21.11], [5.0, 0.57, 21.35], [-1.83, 5.87, 22.01], [0.09, 4.08, 22.23], [7.41, 1.44, 22.18], [1.58, 2.22, 22.06], [4.15, 5.98, 22.55], [5.62, 1.95, 22.54], [-0.01, 5.95, 22.57], [3.83, 2.47, 22.87], [-0.12, 7.8, 22.87], [1.82, 5.9, 23.12], [6.15, 3.27, 23.77], [5.58, 0.66, 23.99], [5.38, 7.6, 24.03], [-0.44, 5.61, 24.39], [1.66, 2.66, 24.36], [3.59, 4.94, 24.8], [7.25, 1.86, 25.97], [0.92, 0.1, 26.34], [3.83, 2.64, 25.99], [5.45, 2.99, 27.63], [-0.33, 7.03, 27.76], [2.29, 3.82, 25.75], [4.57, 7.76, 25.77], [0.03, 4.46, 27.75], [4.94, 0.19, 27.95], [5.52, 5.81, 27.93], [2.2, 2.06, 27.98], [3.14, 4.32, 28.04], [7.34, 0.23, 28.36], [6.47, 4.89, 41.03], [5.09, 2.94, 41.03], [5.78, 0.98, 39.74], [7.16, 2.94, 39.74], [5.09, 2.94, 38.46], [6.47, 4.89, 38.46], [7.16, 2.94, 37.18], [5.78, 0.98, 37.18], [6.47, 4.89, 35.89], [5.09, 2.94, 35.89], [5.78, 0.98, 34.61], [7.16, 2.94, 34.61], [5.09, 2.94, 33.33], [6.47, 4.89, 33.33], [7.16, 2.94, 32.04], [5.78, 0.98, 32.04], [6.47, 4.89, 30.76], [5.09, 2.94, 30.76], [5.78, 0.98, 29.47], [7.16, 2.94, 29.47], [0.93, 2.94, 41.03], [7.85, 0.98, 41.03], [5.78, 6.85, 39.74], [1.63, 0.98, 39.74], [7.85, 0.98, 38.46], [0.93, 2.94, 38.46], [1.63, 0.98, 37.18], [5.78, 6.85, 37.18], [0.93, 2.94, 35.89], [7.85, 0.98, 35.89], [5.78, 6.85, 34.61], [1.63, 0.98, 34.61], [7.85, 0.98, 33.33], [0.93, 2.94, 33.33], [1.63, 0.98, 32.04], [5.78, 6.85, 32.04], [0.93, 2.94, 30.76], [7.85, 0.98, 30.76], [5.78, 6.85, 29.47], [1.63, 0.98, 29.47], [3.7, 6.85, 41.03], [2.32, 4.89, 41.03], [3.01, 2.94, 39.74], [4.39, 4.89, 39.74], [2.32, 4.89, 38.46], [3.7, 6.85, 38.46], [4.39, 4.89, 37.18], [3.01, 2.94, 37.18], [3.7, 6.85, 35.89], [2.32, 4.89, 35.89], [3.01, 2.94, 34.61], [4.39, 4.89, 34.61], [2.32, 4.89, 33.33], [3.7, 6.85, 33.33], [4.39, 4.89, 32.04], [3.01, 2.94, 32.04], [3.7, 6.85, 30.76], [2.32, 4.89, 30.76], [3.01, 2.94, 29.47], [4.39, 4.89, 29.47], [3.7, 0.98, 41.03], [-0.45, 6.85, 41.03], [0.24, 4.89, 39.74], [1.63, 6.85, 39.74], [-0.45, 6.85, 38.46], [3.7, 0.98, 38.46], [1.63, 6.85, 37.18], [0.24, 4.89, 37.18], [3.7, 0.98, 35.89], [-0.45, 6.85, 35.89], [0.24, 4.89, 34.61], [1.63, 6.85, 34.61], [-0.45, 6.85, 33.33], [3.7, 0.98, 33.33], [1.63, 6.85, 32.04], [0.24, 4.89, 32.04], [3.7, 0.98, 30.76], [-0.45, 6.85, 30.76], [0.24, 4.89, 29.47], [1.63, 6.85, 29.47]], "relaxed_positions_A": [[0.07, 5.85, 6.97], [5.53, 2.81, 7.34], [4.97, 0.15, 7.75], [6.12, 5.53, 8.45], [-0.12, 3.69, 8.58], [7.21, 1.08, 8.66], [1.14, 1.67, 9.33], [3.84, 6.22, 9.01], [5.38, 1.67, 8.82], [-0.3, 5.57, 8.78], [3.55, 2.15, 9.05], [-0.41, 7.45, 9.09], [1.57, 5.63, 9.23], [5.88, 3.04, 10.03], [5.26, 0.48, 10.33], [5.4, 7.19, 10.59], [-0.65, 5.33, 10.65], [1.64, 3.37, 10.94], [3.86, 4.9, 11.15], [-0.57, 1.71, 11.76], [1.79, 0.5, 11.99], [3.9, 2.43, 12.11], [6.61, 3.87, 12.24], [4.17, 0.06, 12.46], [2.75, 3.93, 12.37], [5.53, 7.83, 12.38], [1.64, 5.46, 12.61], [3.73, 7.33, 12.73], [6.08, 6.11, 12.98], [1.64, 2.94, 13.56], [3.89, 4.46, 13.81], [6.08, 2.29, 13.97], [0.14, 0.62, 14.17], [0.14, 7.11, 14.33], [-0.54, 4.49, 14.57], [3.73, 1.89, 15.16], [5.67, 0.09, 15.4], [1.8, 5.32, 15.52], [4.15, 5.87, 15.76], [1.38, 1.96, 15.76], [0.0, 5.87, 15.76], [5.54, 1.96, 15.76], [-1.8, 6.43, 16.01], [5.4, 3.82, 16.12], [7.34, 2.02, 16.37], [0.54, 7.25, 16.95], [-0.14, 4.63, 17.2], [2.63, 3.29, 17.36], [5.0, 1.62, 17.55], [4.41, 7.28, 17.72], [1.12, 0.97, 17.96], [2.23, 5.64, 18.55], [4.57, 4.41, 18.79], [-1.64, 6.31, 18.91], [4.15, 0.0, 19.15], [-1.38, 3.91, 19.15], [0.0, 0.0, 19.15], [2.77, 3.91, 19.15], [7.18, 1.51, 19.4], [0.96, 3.42, 19.51], [3.31, 2.19, 19.76], [4.41, 6.86, 20.34], [1.12, 0.54, 20.59], [0.54, 6.21, 20.75], [2.91, 4.54, 20.94], [5.67, 3.2, 21.11], [5.0, 0.57, 21.35], [-1.78, 5.83, 21.96], [0.17, 4.07, 22.24], [7.4, 1.46, 22.16], [1.54, 2.14, 22.19], [4.23, 5.78, 22.59], [5.61, 1.95, 22.54], [0.02, 5.94, 22.56], [3.82, 2.49, 22.84], [-0.1, 7.79, 22.87], [1.85, 5.94, 23.11], [6.13, 3.3, 23.74], [5.58, 0.67, 23.96], [5.43, 7.57, 23.9], [-0.43, 5.59, 24.37], [1.81, 2.33, 24.54], [3.56, 4.7, 24.74], [7.42, 1.76, 25.83], [1.03, -0.13, 26.26], [3.8, 2.68, 26.29], [5.5, 3.07, 27.78], [-0.37, 6.97, 27.87], [2.22, 3.73, 25.78], [4.68, 7.68, 25.68], [-0.15, 4.34, 27.75], [4.85, 0.06, 27.91], [5.44, 5.66, 27.9], [1.82, 2.16, 27.98], [2.93, 4.61, 28.04], [7.44, 0.33, 28.1], [6.49, 4.89, 40.98], [5.11, 2.93, 40.98], [5.8, 0.98, 39.7], [7.18, 2.93, 39.7], [5.11, 2.93, 38.42], [6.49, 4.89, 38.42], [7.18, 2.93, 37.13], [5.8, 0.98, 37.13], [6.49, 4.89, 35.85], [5.11, 2.93, 35.85], [5.8, 0.97, 34.58], [7.18, 2.93, 34.59], [5.1, 2.93, 33.32], [6.48, 4.9, 33.33], [7.14, 2.96, 32.03], [5.78, 1.0, 32.01], [6.46, 4.9, 30.75], [5.1, 2.89, 30.56], [5.95, 0.9, 29.34], [7.26, 2.89, 29.61], [0.95, 2.93, 40.98], [7.87, 0.98, 40.98], [5.8, 6.85, 39.7], [1.65, 0.98, 39.7], [7.87, 0.98, 38.42], [0.95, 2.93, 38.42], [1.65, 0.98, 37.13], [5.8, 6.85, 37.13], [0.95, 2.93, 35.85], [7.87, 0.98, 35.85], [5.79, 6.85, 34.58], [1.65, 0.98, 34.59], [7.87, 0.98, 33.32], [0.96, 2.93, 33.32], [1.69, 0.95, 32.03], [5.81, 6.83, 32.02], [0.97, 2.94, 30.86], [7.88, 0.98, 30.86], [5.67, 6.95, 29.39], [1.64, 1.0, 29.56], [3.72, 6.85, 40.98], [2.34, 4.89, 40.98], [3.03, 2.93, 39.7], [4.41, 4.89, 39.7], [2.34, 4.89, 38.42], [3.72, 6.85, 38.42], [4.41, 4.89, 37.13], [3.03, 2.93, 37.13], [3.72, 6.85, 35.85], [2.34, 4.89, 35.85], [3.03, 2.93, 34.58], [4.41, 4.89, 34.58], [2.34, 4.89, 33.32], [3.72, 6.85, 33.3], [4.44, 4.86, 31.99], [3.08, 2.91, 32.0], [3.71, 6.86, 30.83], [2.33, 4.89, 30.86], [2.93, 3.01, 29.38], [4.34, 4.96, 29.45], [3.72, 0.98, 40.98], [-0.43, 6.85, 40.98], [0.26, 4.89, 39.7], [1.65, 6.85, 39.7], [-0.43, 6.85, 38.42], [3.72, 0.98, 38.42], [1.65, 6.85, 37.13], [0.26, 4.89, 37.13], [3.72, 0.98, 35.85], [-0.43, 6.85, 35.85], [0.27, 4.89, 34.58], [1.65, 6.84, 34.58], [-0.43, 6.84, 33.32], [3.73, 0.98, 33.32], [1.6, 6.87, 32.0], [0.24, 4.91, 32.03], [3.75, 0.96, 30.7], [-0.48, 6.85, 30.65], [0.29, 4.83, 29.48], [1.73, 6.77, 29.48]], "largest_force_eV_per_A": 0.183}, "notes_on_the_results": {"warnings": ["AgSbF₆'s bare levels, and so the dipole, are those of its partly filled plane, and may be far from a real surface's. So may the line-up, where the crystals hardly bond.", "The joined cell has rearranged, moving an atom of Ag in AgSbF₆ by 2.8 Å, and another search could end elsewhere.", "The crystals have begun to react or mix, and the values include that. These atoms have lost at least half of their shortest bonds to their own crystal, and are bonded to the other: 2 F of AgSbF₆ (from Sb to Fe) and 3 F of AgSbF₆ (from Sb to Ni).", "AgSbF₆ relaxed to a volume 6% under that of the measured structure from which it started."]}, "run_times": ["structure search with the learned potential PET-MAD and D3 (176 atoms): 627 s on 16 vCPUs (AMD EPYC).", "r²SCAN+rVV10 potentials and edges of a bulk crystal in our DFT code (32 atoms): 9 s on 16 vCPUs (AMD EPYC).", "HSE06 band edges of a bulk crystal in our DFT code (32 atoms): 10 s on 60 vCPUs (AMD EPYC).", "r²SCAN+rVV10 relaxation of a slab in our DFT code, 6 runs (80 to 176 atoms): 82 to 3,811 s each on 16 vCPUs (Intel Xeon).", "r²SCAN+rVV10 single point of a slab in our DFT code, 2 runs (176 atoms): 774 to 829 s each on 60 vCPUs (Intel Xeon).", "r²SCAN+rVV10 single point of a slab in our DFT code, 3 runs (80 to 96 atoms): 105 to 408 s each on 16 vCPUs (Intel Xeon)."]}